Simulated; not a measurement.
{"formula": "Li5OsO6", "space_group": "C2/m", "property": "relaxed structure and formation energy", "method": {"name": "r²SCAN", "program": "dft", "known_error": "On oxides and halides in our tests, it missed measured formation enthalpies by 0.07 eV per atom and volumes by 1% on average. Its competing phases and elements may have used any of our builds. Put on one zero, their energies agreed within 0.13 meV per atom in nine of ten, but about one magnetic run in fifty ended in another state."}, "notes": ["A learned potential took the relaxation's first steps, and DFT finished it. No distortion of lower symmetry was looked for, except any that an order of spins or orbitals brings, so the crystal may be unstable against one.", "The values with spin–orbit coupling rest on a further run, with no atom moved and the spins started along c. All the others leave it out.", "The hull is built from a list of measured and predicted phases of these elements, in the same method. Most of those were relaxed by a learned potential and then loosely by DFT, which in a few left the potential's cell as it was.", "In our tests the cohesive energies of 22 transition metals missed by 0.4 eV per atom on average, and a compound carries its elements' errors in proportion.", "A label such as Li1 counts that element's sites, in the structure's order.", "The formation energy is relative to bcc Li, hcp Os and O₂ molecules.", "The relaxed crystal is itself among the listed phases, one from the Materials Project.", "Its gap is called direct or indirect in the zone of the magnetic cell, which is twice as large as the crystal's primitive cell and folds its bands.", "The magnetic orders were compared without spin–orbit coupling, which is strong on Os, and can change which is lowest.", "r²SCAN can choose the wrong magnetic order, or give one to a crystal that really has none."], "caution": "Some of these results are doubtful; see the notes after them.", "structure": {"cell": {"a": 5.012, "b": 8.714, "c": 4.972, "beta": 109.59}, "sites": [["Li", "2a", 0, 0, 0], ["Li", "4g", 0, 0.3164, 0], ["Li", "4h", 0, 0.1706, 0.5], ["Os", "2d", 0, 0.5, 0.5], ["O", "4i", 0.2734, 0, 0.7253], ["O", "8j", 0.2329, 0.3452, 0.7372]], "relaxed_in": "r²SCAN", "before_relaxation": {"source": "a calculated one from the Materials Project", "space_group": "C2/m", "cell": {"a": 5.003, "b": 8.69, "c": 4.969, "beta": 109.45}, "sites": [["Li", "2a", 0, 0, 0], ["Li", "4g", 0, 0.3178, 0], ["Li", "4h", 0, 0.17, 0.5], ["Os", "2d", 0, 0.5, 0.5], ["O", "4i", 0.2709, 0, 0.7283], ["O", "8j", 0.2344, 0.3443, 0.7378]]}}, "values": {"formation_energy_eV_per_atom": -1.855, "energy_above_hull_meV_per_atom": 0, "cohesive_energy_eV_per_atom": 4.61, "band_gap_eV": 0.19, "gap_is_direct": false, "least_direct_gap_eV": 0.24, "density_g_per_cm3": 5.21, "volume_Å3_per_atom": 8.52, "magnetic_order": "antiferromagnetic", "kind_of_order_is_decided_in_this_method": true, "net_moment_μB_per_formula_unit": 0.0, "formation_energy_with_spin_orbit_eV_per_atom": -1.858, "band_gap_with_spin_orbit_eV": 0.18, "dimensions_of_bonding": 3, "is_polar": false, "nearest_neighbours_Å": {"Os–O": 1.84, "Li–O": 2.04}, "neighbours": {"Li1": "6 O (4 at 2.04 and 2 at 2.24 Å) [LiO₆ octahedron, angles 83 to 97°]", "Li2": "6 O (2 at 2.04, 2 at 2.08 and 2 at 2.16 Å) [LiO₆ octahedron, angles 78 to 96°]", "Li3": "6 O (2 at 2.04, 2 at 2.06 and 2 at 2.08 Å) [LiO₆ octahedron, angles 80 to 95°]", "Os": "6 O (2 at 1.84 and 4 at 1.91 Å) [OsO₆ octahedron]", "O1": "1 Os at 1.84 Å and 5 Li (2 at 2.08, 2 at 2.16 and 1 at 2.24 Å)", "O2": "1 Os at 1.91 Å and 5 Li (3 at 2.04, 1 at 2.06 and 1 at 2.08 Å)"}, "shortest_distances_of_other_pairs_Å": {"Li–Li": 2.76, "Li–Os": 2.87}, "lowest_mixture_of_other_formulas": [{"formula": "Li4OsO5", "space_group": "P-1", "share_of_atoms": 0.833, "formation_energy_eV_per_atom": -1.836, "structure_is_from": "our own calculations"}, {"formula": "Li2O2", "space_group": "P6_3/mmc", "share_of_atoms": 0.167, "formation_energy_eV_per_atom": -1.528, "structure_is_from": "the Materials Project"}], "energy_above_that_mixture_meV_per_atom": -70}, "notes_on_the_results": {"notes": ["Through their 6 O, Li1 and Li2 each share edges with 10 Li and 2 Os, and corners with 4 Li (Li–O–Li 168 to 173°) and 2 Os. Through its 6 O, Li3 shares edges with 9 Li and 3 Os, and corners with 6 Li (Li–O–Li 168 to 173°). Through its 6 O, Os shares edges with 12 Li, and corners with 6 Li.", "Another structure of this formula, one from the Materials Project in space group P3_112, lies 2 meV per atom above the crystal, which counts as a tie, and has nearly the same volume.", "Spin–orbit coupling changes the gap by at most a third, and on average narrows the direct gaps by under a third of the least one, so the bands are taken not to be inverted by it.", "Without a U, the gap in r²SCAN of a compound with moments on an open d shell can be several times too narrow."]}, "run_times": {"relaxation_and_ground_state": ["r²SCAN single point, 2 runs (12 atoms): 9 s (288 k-points, light settings) and 10 s (100 k-points, spin-polarised) on 4 vCPUs (AMD EPYC).", "r²SCAN single point, 12 runs (spin-polarised): from 6 s (12 atoms, 320 k-points, light settings) to 35 s (12 atoms, 840 k-points) on 16 vCPUs, summing to 2.7 min.", "r²SCAN relaxation, 2 runs (spin-polarised): 17 s (12 atoms, 448 k-points, 7 steps) and 31 s (24 atoms, 500 k-points, 4 steps) on 16 vCPUs (AMD EPYC).", "r²SCAN single point with band energies, 4 runs (24 atoms, spin-polarised): from 8 s (60 k-points, bands at 14 k-points) to 48 s (500 k-points, bands at 182 k-points) on 16 vCPUs (AMD EPYC), summing to 2.0 min.", "r²SCAN+SOC single point with band energies, 2 runs (24 atoms, 60 k-points): 20 s (bands at 14 k-points) and 28 s (with a search for the band edges over many further k-points) on 16 vCPUs (AMD EPYC).", "Together these used 1.7 vCPU-hours."]}}